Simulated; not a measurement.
{"formula": "Ca2Ni4Ga3Sn", "space_group": "P-4m2", "property": "electric field gradients and quadrupole couplings", "method": {"name": "r²SCAN", "program": "our DFT code", "known_error": "In our tests on 74 crystals, 83 quadrupole couplings of various elements lay typically 10% from the measured ones, and within 25% four times in five, though small ones can be far off."}, "notes": ["The gradients are for atoms at rest. Vzz is the tensor's principal value of largest size. A coupling is the size of eQVzz/h, for the isotope's tabulated quadrupole moment Q (Stone, IAEA, INDC(NDS)-0833, 2021). A site's number counts its element's sites in the structure's order.", "Spin–orbit coupling is left out, which can move the gradients at and beside Sn. In our tests it moved some heavy elements' by next to nothing, and Bi's in Bi₂Se₃ by over half."], "caution": "Some of these results are doubtful; see the notes after them.", "structure": {"cell": {"a": 4.203, "c": 9.74}, "sites": [["Ca", "2g", 0, 0.5, 0.2356], ["Ni", "1a", 0, 0, 0], ["Ni", "1b", 0.5, 0.5, 0], ["Ni", "2g", 0, 0.5, 0.6413], ["Ga", "1c", 0.5, 0.5, 0.5], ["Ga", "2g", 0, 0.5, 0.8849], ["Sn", "1d", 0, 0, 0.5]], "relaxed_in": "r²SCAN", "starting_structure": "a calculated one from the Alexandria database"}, "values": {"sites": {"Ca": {"Vzz_1e21_V_per_m2": 0.69, "asymmetry": 0.35, "isotope": "43Ca", "quadrupole_coupling_size_MHz": 0.683, "highest_NQR_line_MHz": 0.145}, "Ni1": {"Vzz_1e21_V_per_m2": 1.37, "asymmetry": 0.0, "isotope": "61Ni", "quadrupole_coupling_size_MHz": 5.36, "highest_NQR_line_MHz": 2.68}, "Ni2": {"Vzz_1e21_V_per_m2": 1.22, "asymmetry": 0.0, "isotope": "61Ni", "quadrupole_coupling_size_MHz": 4.79, "highest_NQR_line_MHz": 2.39}, "Ni3": {"Vzz_1e21_V_per_m2": 0.95, "asymmetry": 0.69, "isotope": "61Ni", "quadrupole_coupling_size_MHz": 3.73, "highest_NQR_line_MHz": 2.01}, "Ga1": {"Vzz_1e21_V_per_m2": -2.43, "asymmetry": 0.0, "Vzz_axis": "along c", "isotope": "69Ga", "quadrupole_coupling_size_MHz": 10.0, "highest_NQR_line_MHz": 5.02}, "Ga2": {"Vzz_1e21_V_per_m2": -1.93, "asymmetry": 0.06, "Vzz_axis": "along c (towards a neighbouring Ni)", "isotope": "69Ga", "quadrupole_coupling_size_MHz": 7.99, "highest_NQR_line_MHz": 4.0}, "Sn": {"Vzz_1e21_V_per_m2": -9.33, "asymmetry": 0.0}}}, "ground_state": {"method": "r²SCAN", "program": "our DFT code", "energy_above_hull_meV_per_atom": 87, "magnetic_order": "none"}, "notes_on_the_results": {"notes": ["By Löwdin's projections, Ga1's p orbital along the axis of Vzz holds 0.90 electrons, and the two across it 0.75 each on average; Ga2's p orbital along the axis of Vzz holds 0.90 electrons, and the two across it 0.86 each on average. These counts move charge from anions to cations, so they compare only between sites with like neighbours, and to about 0.03 electron. In our tests an imbalance of under 0.2 electron followed the gradient poorly.", "The gradient at Ni1, Ni2 and Ni3 is less sure than the known error says. In our repeats of gradients over 0.3 × 10²¹ V/m² that passed our other checks, our DFT code's and VASP's sizes differed by over a quarter at 17 of 48 sites of Ni and 12 of 44 of Ir, against 4% of all others.", "At Ca, Ni1, Ni2, Ni3 and Sn, a coarser mesh of k-points may change the gradient by up to a quarter, or by 0.04 × 10²¹ V/m² where it is small."]}, "run_times": {"this_property": ["Our DFT code, r²SCAN single point with electric field gradients, 2 runs (10 atoms): 22 s (1,152 k-points) and 32 s (2,352 k-points) on 16 vCPUs (AMD EPYC).", "Our DFT code, r²SCAN single point (10 atoms, 576 k-points): 69 s on 4 vCPUs (Intel Xeon).", "Together these used 19 vCPU-minutes."]}}